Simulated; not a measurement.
{"formula": "Mg4SnS6", "space_group": "Cc", "property": "relaxed structure and formation energy", "method": {"name": "r²SCAN", "program": "dft", "known_error": "On compounds other than oxides and halides in our tests, it missed measured formation enthalpies by 0.06 eV per atom and volumes by 1.6% on average. Its competing phases and elements may have used any of our builds. Put on one zero, their energies agreed within 0.13 meV per atom in nine of ten, but about one magnetic run in fifty ended in another state."}, "notes": ["A learned potential took the relaxation's first steps, and DFT finished it. No distortion of lower symmetry was looked for, except any that an order of spins or orbitals brings, so the crystal may be unstable against one.", "The values with spin–orbit coupling rest on a further run, with no atom moved. All the others leave it out.", "The hull is built from a list of measured and predicted phases of these elements, in the same method. Most of those were relaxed by a learned potential and then loosely by DFT, which in a few left the potential's cell as it was.", "A label such as Mg1 counts that element's sites, in the structure's order.", "The formation energy is relative to hcp Mg, grey Sn and orthorhombic S₈.", "Our list of phases has no other structure of this formula, so none was compared.", "The gap in r²SCAN is typically 20 to 30% too narrow, by our tests."], "structure": {"cell": {"a": 11.871, "b": 7.165, "c": 12.551, "beta": 107.29}, "sites": [["Mg", "4a", 0, 0.0427, 0], ["Mg", "4a", 0.1518, 0.3853, 0.5373], ["Mg", "4a", 0.1878, 0.1742, 0.8363], ["Mg", "4a", 0.3432, 0.2374, 0.1817], ["Sn", "4a", 0.4273, 0.2707, 0.7585], ["S", "4a", 0.0393, 0.2149, 0.6472], ["S", "4a", 0.115, 0.1542, 0.3804], ["S", "4a", 0.1665, 0.2759, 0.0194], ["S", "4a", 0.3131, 0.4936, 0.3158], ["S", "4a", 0.3603, 0.2561, 0.5637], ["S", "4a", 0.3671, 0.0046, 0.3311]], "relaxed_in": "r²SCAN", "before_relaxation": {"source": "a calculated one from the Alexandria database", "space_group": "Cc", "cell": {"a": 11.968, "b": 7.215, "c": 12.607, "beta": 107.44}, "sites": [["Mg", "4a", 0, 0.0403, 0], ["Mg", "4a", 0.1524, 0.3871, 0.5395], ["Mg", "4a", 0.1859, 0.1736, 0.8352], ["Mg", "4a", 0.3422, 0.2387, 0.1809], ["Sn", "4a", 0.4263, 0.2702, 0.7589], ["S", "4a", 0.0381, 0.2166, 0.647], ["S", "4a", 0.1144, 0.1552, 0.382], ["S", "4a", 0.1651, 0.2752, 0.0185], ["S", "4a", 0.3118, 0.4933, 0.3154], ["S", "4a", 0.3599, 0.2594, 0.5629], ["S", "4a", 0.3639, 0.0055, 0.3298]]}}, "values": {"formation_energy_eV_per_atom": -1.245, "energy_above_hull_meV_per_atom": 109, "cohesive_energy_eV_per_atom": 3.77, "band_gap_eV": 2.84, "gap_is_direct": false, "least_direct_gap_eV": 2.86, "density_g_per_cm3": 2.66, "volume_Å3_per_atom": 23.17, "magnetic_order": "none", "formation_energy_with_spin_orbit_eV_per_atom": -1.244, "band_gap_with_spin_orbit_eV": 2.83, "least_direct_gap_with_spin_orbit_eV": 2.85, "dimensions_of_bonding": 3, "is_polar": true, "nearest_neighbours_Å": {"Sn–S": 2.34, "Mg–S": 2.45}, "neighbours": {"Mg1 and Mg3": "5 S at 2.49 to 2.86 Å [MgS₅ trigonal bipyramid]", "Mg2 and Mg4": "4 S at 2.45 to 2.59 Å [MgS₄, with angles of 78 to 127°]", "Sn": "4 S at 2.34 to 2.41 Å [SnS₄, with angles of 99 to 131°]", "S1": "4 Mg at 2.50 to 2.55 Å", "S2 and S4": "1 Sn at 2.36 to 2.41 Å and 3 Mg at 2.51 to 2.86 Å", "S3": "4 Mg at 2.45 to 2.54 Å", "S5 and S6": "1 Sn at 2.34 to 2.37 Å and 2 Mg at 2.46 to 2.57 Å"}, "shortest_distances_of_other_pairs_Å": {"Mg–Sn": 3.34, "Mg–Mg": 3.52}, "lowest_mixture_of_other_formulas": [{"formula": "MgS", "space_group": "Fm-3m", "share_of_atoms": 0.727, "formation_energy_eV_per_atom": -1.677, "structure_is_from": "the Materials Project"}, {"formula": "SnS2", "space_group": "P-3m1", "share_of_atoms": 0.273, "formation_energy_eV_per_atom": -0.492, "structure_is_from": "the Materials Project"}], "energy_above_that_mixture_meV_per_atom": 109}, "notes_on_the_results": {"notes": ["Through its 4 to 5 S, each Mg shares edges with 0 to 2 Mg and 0 to 1 Sn, and corners with 7 to 9 Mg (Mg–S–Mg 96 to 146°) and 1 to 2 Sn. Through its 4 S, Sn shares edges with 2 Mg, and corners with 6 Mg.", "No moments survive from a start with parallel spins.", "The band gap is indirect, from a point near k = (0.26, 0, −0.03) to Γ. At their nearest, the two edges' k-points lie 0.14 Å⁻¹ apart. The least direct gap lies at Γ. Here k is in the reciprocal axes of the conventional cell."]}, "run_times": {"relaxation_and_ground_state": ["The learned potential PET-MAD, first guess at the structure, which DFT may not use (22 atoms): 15 s on 4 vCPUs (AMD EPYC).", "r²SCAN single point, 2 runs (22 atoms): 14 s (72 k-points) and 15 s (24 k-points, spin-polarised) on 16 vCPUs (AMD EPYC).", "r²SCAN single point (22 atoms, 15 k-points): 16 s on 4 vCPUs (AMD EPYC).", "r²SCAN relaxation (22 atoms, 24 k-points, 6 steps): 15 s on 16 vCPUs (AMD EPYC).", "r²SCAN single point with band energies, 2 runs (22 atoms, 24 k-points): 12 s (bands at 16 k-points) and 18 s (bands at 54 k-points) on 16 vCPUs (AMD EPYC).", "r²SCAN+SOC single point with band energies (22 atoms, 15 k-points, bands at 13 k-points): 30 s on 16 vCPUs (AMD EPYC).", "Together these used 30 vCPU-minutes."]}}